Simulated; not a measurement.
{"formula": "Sr2Ni3PdAs4", "space_group": "P-4m2", "property": "Bader charges", "method": {"name": "r²SCAN, with Bader's analysis of the density", "program": "our DFT code", "known_error": "In our tests on over 100 crystals, our DFT code's and VASP's mean charges of an element differed by 0.01 e in the median, and by about 0.3 e at most, in perchlorates, where our DFT code's match a calculation with all the electrons."}, "notes": ["Sites are numbered by element in the order of the structure's list, and are given only where an element's atoms differ by 0.05 e or more.", "A Bader charge is not an oxidation state: in a salt it's usually smaller, and in an alloy it also counts how the atoms share the space.", "Our own script averages the atoms' charges, and gives any maximum of the density on a bond between two like atoms of a non-metal or metalloid to those atoms.", "Electrons between the atoms, as in an electride, count as an atom's unless the density has a maximum there."], "values": {"mean_charges_e": {"Sr": 1.39, "Ni": -0.06, "Pd": -0.37, "As": -0.56}, "charges_of_unlike_sites_e": {"Ni1": 0.04, "Ni2": -0.11, "As1": -0.47, "As2": -0.47, "As3": -0.64}, "mean_basin_volumes_Å3": {"Sr": 17.1, "Ni": 14.0, "Pd": 18.9, "As": 20.8}}, "structure": {"cell": {"a": 4.286, "c": 9.701}, "sites": [["Sr", "2g", 0, 0.5, 0.2529], ["Ni", "1a", 0, 0, 0], ["Ni", "2g", 0, 0.5, 0.6134], ["Pd", "1b", 0.5, 0.5, 0], ["As", "1c", 0.5, 0.5, 0.5], ["As", "1d", 0, 0, 0.5], ["As", "2g", 0, 0.5, 0.862]], "relaxed_in": "r²SCAN", "starting_structure": "a calculated one from the Alexandria database"}, "ground_state": {"method": "r²SCAN", "program": "our DFT code", "energy_above_hull_meV_per_atom": 23, "magnetic_order": "none"}, "run_times": {"this_property": ["Our DFT code, r²SCAN single point with Bader charges (10 atoms, 486 k-points): 56 s on 4 vCPUs (AMD EPYC)."]}}